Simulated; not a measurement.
{"formula": "La6RhTe2", "space_group": "P-62m", "property": "electric field gradients and quadrupole couplings", "method": {"name": "r²SCAN+rVV10", "program": "dft", "known_error": "In our tests on 74 crystals, none a known magnet or with a U, 83 quadrupole couplings lay typically 10% from the measured ones, but small ones can be far off, and in four salts with nearly degenerate d orbitals Fe's Mössbauer splittings were mostly 1.6 to 3 times too large."}, "notes": ["The gradients are for atoms at rest. Vzz is the tensor's principal value of largest size. A coupling is the size of eQVzz/h, for the isotope's tabulated quadrupole moment Q (Stone, IAEA, INDC(NDS)-0833, 2021). A site's number counts its element's sites in the structure's order.", "Spin–orbit coupling is left out, which can move the gradients at and beside Te. In our tests it moved some heavy elements' by next to nothing, and Bi's in Bi₂Se₃ by over half.", "The gradients are those of the magnetic state, whose order, uneven filling of the orbitals or slight distortion can give a site a gradient or an asymmetry that the structure's symmetry forbids. Where it makes a site's atoms differ, the largest is given. An NQR line leaves out the hyperfine field of that order, which would split it."], "caution": "Some of these results are doubtful; see the notes after them.", "values": {"sites": {"La1": {"Vzz_1e21_V_per_m2": 9.35, "asymmetry": 0.07, "Vzz_axis": "at right angles to c (towards a neighbouring Rh)", "isotope": "139La", "quadrupole_coupling_size_MHz": 46.6, "highest_NQR_line_MHz": 9.98}, "La2": {"Vzz_1e21_V_per_m2": 2.18, "asymmetry": 1.0, "isotope": "139La", "quadrupole_coupling_size_MHz": 10.9, "highest_NQR_line_MHz": 2.08}, "Rh": {"Vzz_1e21_V_per_m2": 11.5, "asymmetry": 0.0}, "Te": {"Vzz_1e21_V_per_m2": -6.59, "asymmetry": 0.0}}}, "structure": {"cell": {"a": 8.815, "c": 4.052}, "sites": [["La", "3f", 0.4143, 0, 0], ["La", "3g", 0.7598, 0, 0.5], ["Rh", "1a", 0, 0, 0], ["Te", "2d", "1/3", "2/3", 0.5]], "relaxed_in": "r²SCAN+rVV10", "starting_structure": "a calculated one from the Alexandria database"}, "ground_state": {"method": "r²SCAN+rVV10", "program": "dft", "energy_above_hull_meV_per_atom": 13, "magnetic_order": "ferromagnetic", "kind_of_order_is_decided_in_this_method": false}, "notes_on_the_results": {"notes": ["At Rh and Te, a coarser mesh of k-points may change the gradient by up to a quarter, or by 0.04 × 10²¹ V/m² where it is small.", "Where the asymmetry is near 1, Vzz's sign and axis say little.", "The remaining notes are on the crystal's structure and ground state.", "Learned potentials relaxed some other structures of this formula and put them higher, and DFT didn't calculate them, so one may still be lower.", "The magnetic order is undecided, since the lowest states are too close to rank with confidence. DFT often gives a metal weak moments that the real one lacks, so this one's may not be real."]}, "run_times": {"this_property": ["r²SCAN+rVV10 single point with electric field gradients, 2 runs (9 atoms, spin-polarised): 1.9 min (1,024 k-points) and 2.8 min (2,000 k-points) on 16 vCPUs (AMD EPYC)."]}}